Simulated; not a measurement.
{"formula": "Y6Pt2Zn", "space_group": "Immm", "property": "orbital make-up of the electronic states", "method": {"name": "r²SCAN, with Löwdin's projections of the states", "program": "our DFT code", "known_error": "In our tests on 61 crystals, our DFT code and VASP agreed within 0.05 eV on a centre and 1 point on a share nine times in ten, but another choice of orbitals often changes a share by 10 to 60% of itself, and typically moves a centre by 0.1 eV, or by 0.3 for an early metal's d and 0.7 for a metal's p."}, "notes": ["Our DFT code projects the states on free atoms' orbitals, made orthogonal by Löwdin's method, and our own script averages over energy, so counts and shares are approximate.", "A shell's centre is the mean energy of the middle 80% of its filled states, over all its element's atoms, and its marks are the means around their 10% and 90% points. Its count includes its share of the bonds, so a formally empty shell has one too.", "In our tests against measurement (in arXiv:1505.05245 and arXiv:2007.11150), r²SCAN put the d states of Zn and Cd 1.6 to 3.2 eV too high.", "Energies are from the Fermi level, and states are counted down to −12 eV, or −17 for Y 4d and Zn 3d. A shell may have gaps between its marks, so its centre is a mean and needn't be a level. Weight in a distant band can pull a mark far out, and the centre too.", "Densities of states are of both spins, and are converged to about 5%, except beside narrow peaks and in dips. Those at the Fermi level are averaged over about 0.1 eV, so beside a steep edge they take in its tail.", "The rest of the states lies in shells that aren't named, such as most elements' outer s, or in no orbital, as between the atoms. Most metals' empty p shells aren't projected on, so their neighbours' counts and shares take in part of that weight.", "The d shell of Y is wide enough to take in part of the neighbours' states, so its weight in the filled states and at the Fermi level can be too high.", "These states are calculated without spin–orbit coupling, which would split Pt 5d."], "values": {"filled_shells": {"Y 4d": {"electrons_per_atom": 2.1, "centre_eV": -1.64, "lower_mark_eV": -4.4, "upper_mark_eV": -0.2}, "Pt 5d": {"electrons_per_atom": 9.0, "centre_eV": -3.83, "lower_mark_eV": -4.6, "upper_mark_eV": -2.7}, "Zn 3d": {"electrons_per_atom": 9.9, "centre_eV": -6.88, "lower_mark_eV": -7.2, "upper_mark_eV": -6.6}}, "states_at_the_fermi_level_per_eV_per_atom": 0.94, "mean_states_per_eV_per_atom_in_ranges_from_the_fermi_level": {"−1.5 to 0 eV": 0.74, "−0.3 to 0 eV": 0.91, "0 to 0.3 eV": 0.74, "0 to 1.5 eV": 1.06}, "shares_at_the_fermi_level_percent": {"Y 4d": 74, "Pt 5d": 3, "the rest": 23}, "states_at_the_fermi_level_per_eV_per_atom_of_its_element": {"Y 4d": 1.04, "Pt 5d": 0.13, "Zn 3d": 0.013}}, "structure": {"cell": {"a": 9.407, "b": 9.686, "c": 10.284}, "sites": [["Y", "8l", 0, 0.3073, 0.2382], ["Y", "8m", 0.1986, 0, 0.1678], ["Y", "8n", 0.2837, 0.3222, 0], ["Pt", "4g", 0, 0.1641, 0], ["Pt", "4i", 0, 0, 0.3654], ["Zn", "2b", 0, 0.5, 0.5], ["Zn", "2d", 0.5, 0, 0.5]], "relaxed_in": "r²SCAN", "starting_structure": "a guess, made by putting other elements into a known structure and scaling its cell"}, "ground_state": {"method": "r²SCAN", "program": "our DFT code", "energy_above_hull_meV_per_atom": 40, "magnetic_order": "none"}, "notes_on_the_results": {"notes": ["Within 1.5 eV of the Fermi level the density of states, per eV and atom and averaged over about 0.1 eV, is highest (1.46) at +1.10 eV. Within 1.5 eV of the Fermi level it is lowest (0.42) at −1.40 eV."]}, "run_times": {"this_property": ["Our DFT code, r²SCAN single point with density of states (18 atoms, 6×6×6 k-mesh, 10×10×10 k-mesh for the density of states): 84 s on 16 vCPUs (AMD EPYC)."]}}